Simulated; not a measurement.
{"formula": "Ba3Nb2O7", "space_group": "Cmmm", "property": "Bader charges", "method": {"name": "r²SCAN+rVV10, with Bader's analysis of the density", "program": "our DFT code", "known_error": "In our tests on over 100 crystals, our DFT code's and VASP's mean charges of an element differed by 0.01 e in the median, and by about 0.3 e at most, in perchlorates, where our DFT code's match a calculation with all the electrons."}, "notes": ["A Bader charge is not an oxidation state: in a salt it's usually smaller, and in an alloy it also counts how the atoms share the space.", "Our own script averages the atoms' charges, and gives any maximum of the density on a bond between two like atoms of a non-metal or metalloid to those atoms.", "Electrons between the atoms, as in an electride, count as an atom's unless the density has a maximum there."], "caution": "The crystal's structure or ground state is in some doubt; see the notes after the results.", "values": {"mean_charges_e": {"Ba": 1.53, "Nb": 2.46, "O": -1.36}, "mean_basin_volumes_Å3": {"Ba": 22.7, "Nb": 9.8, "O": 13.3}}, "structure": {"cell": {"a": 4.102, "b": 21.947, "c": 4.018}, "sites": [["Ba", "2a", 0, 0, 0], ["Ba", "4i", 0, 0.1824, 0], ["Nb", "4j", 0, 0.4057, 0.5], ["O", "2c", 0.5, 0, 0.5], ["O", "4i", 0, 0.4056, 0], ["O", "4j", 0, 0.094, 0.5], ["O", "4j", 0, 0.3128, 0.5]], "relaxed_in": "r²SCAN+rVV10", "starting_structure": "a calculated one from the Alexandria database"}, "ground_state": {"method": "r²SCAN+rVV10", "program": "our DFT code", "energy_above_hull_meV_per_atom": 80, "magnetic_order": "none"}, "notes_on_the_results": {"notes": ["The remaining notes are on the crystal's structure and ground state.", "The crystal lies 80 meV per atom above another structure of this formula, one from OQMD in space group I4/mmm."]}, "run_times": {"this_property": ["Our DFT code, r²SCAN+rVV10 single point with Bader charges (12 atoms, 528 k-points): 14 s on 16 vCPUs (AMD EPYC)."]}}